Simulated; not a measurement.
{"formula": "Lu2Ni21B6", "space_group": "Fm-3m", "property": "relaxed structure and formation energy", "method": {"name": "r²SCAN", "program": "dft", "known_error": "On magnetic metals in our tests, it missed measured formation enthalpies by 0.08 eV per atom and volumes by 2% on average. Its competing phases and elements may have used any of our builds. Put on one zero, their energies agreed within 0.13 meV per atom in nine of ten, but about one magnetic run in fifty ended in another state."}, "notes": ["A learned potential took the relaxation's first steps, and DFT finished it. No distortion of lower symmetry was looked for, except any that an order of spins or orbitals brings, so the crystal may be unstable against one.", "The hull is built from a list of measured and predicted phases of these elements, in the same method. Most of those were relaxed by a learned potential and then loosely by DFT, which in a few left the potential's cell as it was.", "In our tests the cohesive energies of 22 transition metals missed by 0.4 eV per atom on average, and a compound carries its elements' errors in proportion.", "The states at the Fermi level are averaged over about 0.1 eV.", "A label such as Ni1 counts that element's sites, in the structure's order.", "The formation energy is relative to hcp Lu (ferromagnetic in r²SCAN, unlike the real metal; the moments lower that metal by about 25 meV per Lu atom), ferromagnetic fcc Ni and α-rhombohedral B.", "Our list of phases has no other structure of this formula, so none was compared."], "caution": "Some of these results are doubtful; see the notes after them.", "values": {"formation_energy_eV_per_atom": -0.34, "energy_above_hull_meV_per_atom": 0, "cohesive_energy_eV_per_atom": 5.29, "band_gap_eV": 0.0, "states_at_fermi_level_per_eV_per_atom": 0.51, "unenhanced_sommerfeld_coefficient_mJ_per_K2_per_mol_of_atoms": 1.2, "density_g_per_cm3": 9.35, "volume_Å3_per_atom": 10.09, "magnetic_order": "ferromagnetic", "kind_of_order_is_decided_in_this_method": true, "net_moment_μB_per_formula_unit": 1.06, "dimensions_of_bonding": 3, "is_polar": false, "nearest_neighbours_Å": {"Ni–B": 2.08, "Ni–Ni": 2.37, "Lu–Ni": 2.51}, "neighbours": {"Lu": "16 Ni (4 at 2.51 and 12 at 2.90 Å)", "Ni1": "12 Ni at 2.51 Å", "Ni2": "3 B at 2.08 Å, 9 Ni (3 at 2.37 and 6 at 2.66 Å) and 1 Lu at 2.51 Å", "Ni3": "2 B at 2.08 Å (152° apart), 10 Ni (1 at 2.43, 5 at 2.51 and 4 at 2.66 Å) and 2 Lu at 2.90 Å", "B": "8 Ni at 2.08 Å [BNi₈ square antiprism]"}, "lowest_mixture_of_other_formulas": [{"formula": "Ni3B", "space_group": "Pnma", "share_of_atoms": 0.552, "formation_energy_eV_per_atom": -0.241, "structure_is_from": "the Materials Project"}, {"formula": "LuNi4B", "space_group": "P6/mmm", "share_of_atoms": 0.414, "formation_energy_eV_per_atom": -0.483, "structure_is_from": "the Materials Project"}, {"formula": "Ni", "share_of_atoms": 0.035}], "energy_above_that_mixture_meV_per_atom": -7}, "structure": {"cell": {"a": 10.539}, "sites": [["Lu", "8c", 0.25, 0.25, 0.25], ["Ni", "4a", 0, 0, 0], ["Ni", "32f", 0.3873, 0.3873, 0.3873], ["Ni", "48h", 0, 0.1686, 0.1686], ["B", "24e", 0.2706, 0, 0]], "relaxed_in": "r²SCAN", "before_relaxation": {"source": "a calculated one from the Materials Project", "space_group": "Fm-3m", "cell": {"a": 10.614}, "sites": [["Lu", "8c", 0.25, 0.25, 0.25], ["Ni", "4a", 0, 0, 0], ["Ni", "32f", 0.3872, 0.3872, 0.3872], ["Ni", "48h", 0, 0.1686, 0.1686], ["B", "24e", 0.2722, 0, 0]]}}, "notes_on_the_results": {"notes": ["The relaxed crystal is itself among the listed phases, one from the Materials Project, and the Materials Project or the COD lists a sample in its space group.", "DFT often gives a metal weak moments that the real one lacks, so this one's may not be real."]}, "run_times": {"relaxation_and_ground_state": ["The learned potential PET-OMat, first guess at the structure, which DFT may not use (29 atoms): 18 s on 4 vCPUs (Intel Xeon).", "r²SCAN single point, 7 runs (29 atoms): from 12 s (5×5×5 k-mesh, light settings) to 4.1 min (8×8×8 k-mesh, spin-polarised) on 4 vCPUs (Intel Xeon), summing to 11 min.", "r²SCAN single point, 3 runs (spin-polarised): from 6 s (58 atoms, 64 k-points, light settings) to 19 s (116 atoms, 128 k-points) on one H100 GPU, summing to 40 s.", "r²SCAN single point, 2 runs (58 atoms, spin-polarised): 37 s (64 k-points, light settings) and 2.2 min (256 k-points) on 16 vCPUs.", "r²SCAN relaxation (29 atoms, 5×5×5 k-mesh, spin-polarised, 5 steps): 69 s on 4 vCPUs (Intel Xeon Platinum 8488C).", "r²SCAN single point with band energies (29 atoms, 8×8×8 k-mesh, bands at 47 k-points, spin-polarised): 97 s on 16 vCPUs (Intel Xeon).", "Together these used 2.0 vCPU-hours and 40 s of an H100."]}}